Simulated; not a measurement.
{"formula": "Co2O3", "space_group": "R-3", "property": "magnetic ground state among collinear orders", "method": {"name": "r²SCAN+U (U = 2.3 eV on Co)", "program": "dft", "known_error": "On oxides and halides with a U in our tests, it told rightly whether a magnet has a net moment or is an antiferromagnet in 158 of 184, missed measured ordered moments by 0.3 μB on average, and gave an order to 10 of 11 that really have none. Its competing phases and elements may have used any of our builds. Put on one zero, their energies agreed within 0.13 meV per atom in nine of ten, but about one magnetic run in fifty ended in another state."}, "notes": ["In a compound of low-spin Fe, Co or Ni without moments, the gap in r²SCAN+U can be too wide as well as too narrow."], "caution": "Some of these results are doubtful; see the notes after them.", "structure": {"cell": {"a": 4.818, "c": 13.514}, "sites": [["Co", "3a", 0, 0, 0], ["Co", "3b", 0, 0, 0.5], ["Co", "6c", 0, 0, 0.1816], ["O", "18f", 0.0226, 0.371, 0.7597]], "relaxed_in": "r²SCAN+U (U = 2.3 eV on Co)", "starting_structure": "a calculated one from the Open Quantum Materials Database"}, "values": {"magnetic_order": "none", "kind_of_order_is_decided_in_this_method": true, "net_moment_μB_per_formula_unit": 0.0, "list_of_orders": [{"order": "spins opposed in 1/3 of the Co1–Co2 pairs at 3.58 Å and 2/3 of the Co1–Co1 pairs at 4.82 Å (1.6 to 2.3 μB on only half of the Co)", "energy_meV_per_magnetic_atom": -784}, {"order": "spins opposed in half of the Co1–Co2 pairs at 3.58 Å and 2/3 of the Co1–Co1 pairs at 4.82 Å (1.6 to 2.3 μB on only half of the Co)", "energy_meV_per_magnetic_atom": -769}, {"order": "spins opposed in half of the Co1–Co2 pairs at 3.58 Å and none of the Co1–Co1 pairs at 4.82 Å (1.5 to 2.3 μB on only half of the Co)", "energy_meV_per_magnetic_atom": -764}, {"order": "parallel spins (1.8 to 2.1 μB on Co)", "energy_meV_per_magnetic_atom": 0}]}, "ground_state": {"method": "r²SCAN+U", "program": "dft", "energy_above_hull_meV_per_atom": 114}, "notes_on_the_results": {"notes": ["By their coarse meshes of k-points, the list's energies can be several meV off.", "Another structure of this formula, one built by analogy with a form of Fe₂O₃, in space group R-3c, lies 70 meV per atom below the crystal.", "This is the lowest state found from 19 collinear starts. The list's distances and energies, per magnetic atom, are from rougher runs with fewer k-points, on one structure close to the final one. With the two compared states relaxed and with the full k-points, this state lies 8.9 meV per magnetic atom below parallel spins. The list leaves out further states, from −740 up. In the list, the state at 0 is a metal. The atoms that count as magnetic here are half of the Co."]}}